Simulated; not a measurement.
{"formula": "Na2PaUO6", "space_group": "P2_1/c", "property": "band gap", "method": {"name": "HSE06, without phonons or spin–orbit coupling", "program": "dft", "known_error": "We have no test on such magnets, and in our tests on four magnetic dioxides of actinides HSE06 missed the measured gap by 0.3 eV on average."}, "notes": ["Spin–orbit coupling, which is left out, splits a partly filled f shell, and may change this gap markedly.", "Coordinates of k are in the reciprocal axes of the conventional cell.", "The remaining notes are on the crystal's structure and ground state.", "Few compounds of Pa have been made, so a missing competing phase is likelier than usual.", "A partly filled 5f shell has several states in r²SCAN, and a calculation can end in one that is up to 0.1 eV per atom above the lowest, with another gap and another ranking of the magnetic orders.", "The ground state's moments on uranium are the spins alone, without the orbital moments that spin–orbit coupling brings. The real moments on uranium, and their order, may be quite different, or they may vanish.", "r²SCAN puts the filled 5f levels of uranium too high and the empty ones too low, so the real gap may be much wider than r²SCAN's, as it was by 1.5 to 2 eV in our tests of three dioxides.", "r²SCAN can choose the wrong magnetic order, or give one to a crystal that really has none."], "caution": "The crystal's structure or ground state is in some doubt; see the notes after the results.", "structure": {"cell": {"a": 5.782, "b": 5.942, "c": 10.122, "beta": 124.77}, "sites": [["Na", "4e", 0.2564, 0.0358, 0.7497], ["Pa", "2a", 0, 0, 0], ["U", "2d", 0.5, 0, 0.5], ["O", "4e", 0.15, 0.038, 0.2515], ["O", "4e", 0.2497, 0.6969, 0.053], ["O", "4e", 0.36, 0.1995, 0.0536]], "relaxed_in": "r²SCAN", "starting_structure": "a calculated one from the Alexandria database"}, "values": {"band_gap_eV": 3.89, "gap_type": "direct", "valence_top_at": "Γ", "conduction_bottom_at": "Γ", "least_direct_gap_eV": 3.89, "band_gap_with_spin_orbit_eV": null}, "ground_state": {"method": "r²SCAN", "program": "dft", "energy_above_hull_meV_per_atom": 11, "band_gap_eV": 1.73, "band_gap_with_spin_orbit_eV": 1.35, "magnetic_order": "ferromagnetic", "kind_of_order_is_decided_in_this_method": false}, "notes_on_the_results": {"notes": ["Both edges belong to the majority spin.", "The conduction bands are as low at the zone-boundary point k = (0.5, 0.5, −0.5), to within 0.01 eV.", "HSE06 with spin–orbit coupling isn't set up here for magnets. The change that the coupling makes in r²SCAN would leave a gap of 3.52 eV, but what it does to this partly filled shell there needn't hold in HSE06.", "The remaining notes are on the crystal's structure and ground state.", "The magnetic order is undecided, since the lowest states are too close to rank with confidence."]}, "run_times": {"this_property": ["HSE06 single point with band energies, 2 runs (20 atoms, 24 k-points, bands at 5 k-points, spin-polarised): 3.9 to 4.6 min each on 16 vCPUs (Intel Xeon).", "PBEsol+U single point, 2 runs (20 atoms, 8 k-points, spin-polarised): 29 to 35 s each on 4 vCPUs (Intel Xeon).", "PBEsol+U search for the lowest filling of the orbitals (20 atoms, 8 k-points, spin-polarised, light settings): 2.7 min on 4 vCPUs (Intel Xeon).", "Together these used 2.5 vCPU-hours."]}}